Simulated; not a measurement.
{"series": "Adatoms on W(110) with Si in a quarter of its top layer", "what_changes": "the adatom", "about": "These values are gathered from the members' own records, and the series may have further members that aren't given here. A pair of members is compared in the methods that have both. The methods disagree on it if two put it in opposite orders, each by more than any stated margin, and it's otherwise too close to tell if one is within that margin. Signs are counted likewise. A percentage is null where the mean size is within the margin. Agreement between methods doesn't show that they're right.", "quantities": [{"quantity": "barrier for hopping, in the easiest direction, in eV", "methods_and_checks": ["Plane-wave PAW in the DFT code. Sites and paths were searched on a learned potential that was corrected to each member's first method, and were converged in every semilocal one, while any hybrid's values are single points. A barrier for hopping is the highest saddle on the lowest route that was found from the adatom's lowest site to a copy of it, less that site's energy. On flat faces, mostly of metals, r²SCAN+rVV10's barriers have a median error of 26% against 87 measurements, which misses our mark of 20%. No strained, capped, alloyed or partly covered metal was among them."], "members": [{"member": "Cu", "r²SCAN+rVV10": 0.455, "PBEsol": 0.462, "RPBE": 0.405}, {"member": "Mo", "r²SCAN+rVV10": 1.218, "PBEsol": 1.192, "RPBE": 1.12}, {"member": "Ru", "r²SCAN+rVV10": 1.131, "PBEsol": 1.13, "RPBE": 1.017}, {"member": "W", "r²SCAN+rVV10": 1.438, "PBEsol": 1.381, "RPBE": 1.309}], "agreement": {"margin": 0.02, "all methods": {"on_each_member's_sign": {"agree": 4, "disagree": 0}, "on_each_pair's_order": {"agree": 6, "disagree": 0}}, "PBEsol against r²SCAN+rVV10": {"on_each_member's_sign": {"agree": 4, "disagree": 0}, "on_each_pair's_order": {"agree": 6, "disagree": 0}, "mean_difference": -0.0193, "mean_absolute_difference_as_percent_of_the_mean_size": 2.1, "mean_absolute_difference_in_changes_between_members_as_percent_of_their_mean_size": 7.1}, "RPBE against r²SCAN+rVV10": {"on_each_member's_sign": {"agree": 4, "disagree": 0}, "on_each_pair's_order": {"agree": 6, "disagree": 0}, "mean_difference": -0.0977, "mean_absolute_difference_as_percent_of_the_mean_size": 9.2, "mean_absolute_difference_in_changes_between_members_as_percent_of_their_mean_size": 8.3}}}, {"quantity": "barrier for exchange with a surface atom, in eV", "methods_and_checks": ["Plane-wave PAW in the DFT code. Sites and paths were searched on a learned potential that was corrected to each member's first method, and were converged in every semilocal one, while any hybrid's values are single points. In an exchange the adatom takes a surface atom's place, and that atom becomes the adatom. On flat faces, mostly of metals, r²SCAN+rVV10's barriers have a median error of 26% against 87 measurements, which misses our mark of 20%. No strained, capped, alloyed or partly covered metal was among them."], "members": [{"member": "Cu", "r²SCAN+rVV10": 0.535, "PBEsol": 0.544, "RPBE": 0.487}, {"member": "Mo", "r²SCAN+rVV10": 0.64, "PBEsol": 0.626, "RPBE": 0.557}, {"member": "Ru", "r²SCAN+rVV10": 0.575, "PBEsol": 0.541, "RPBE": 0.504}, {"member": "W", "r²SCAN+rVV10": 0.566, "PBEsol": 0.586, "RPBE": 0.502}], "agreement": {"margin": 0.02, "all methods": {"on_each_member's_sign": {"agree": 4, "disagree": 0}, "on_each_pair's_order": {"agree": 3, "disagree": 0, "too_close_to_tell": 3}}, "PBEsol against r²SCAN+rVV10": {"on_each_member's_sign": {"agree": 4, "disagree": 0}, "on_each_pair's_order": {"agree": 4, "disagree": 0, "too_close_to_tell": 2}, "mean_difference": -0.00475, "mean_absolute_difference_as_percent_of_the_mean_size": 3.3, "mean_absolute_difference_in_changes_between_members_as_percent_of_their_mean_size": 57.1}, "RPBE against r²SCAN+rVV10": {"on_each_member's_sign": {"agree": 4, "disagree": 0}, "on_each_pair's_order": {"agree": 3, "disagree": 0, "too_close_to_tell": 3}, "mean_difference": -0.0665, "mean_absolute_difference_as_percent_of_the_mean_size": 11.5, "mean_absolute_difference_in_changes_between_members_as_percent_of_their_mean_size": 34.6}}}, {"quantity": "adsorption energy, in eV", "methods_and_checks": ["Plane-wave PAW in the DFT code. Sites and paths were searched on a learned potential that was corrected to each member's first method, and were converged in every semilocal one, while any hybrid's values are single points. An adsorption energy is from the clean slab and the free atom, and is negative where the atom binds. Against 26 measured adsorption energies of metal atoms, nearly all on metals, r²SCAN+rVV10's median error is 26% (0.53 eV; always guessing the measured median gives 15%), and it binds too strongly in 21. That misses our mark of 10%."], "members": [{"member": "Cu", "r²SCAN+rVV10": -3.857, "PBEsol": -3.854, "RPBE": -2.996}, {"member": "Mo", "r²SCAN+rVV10": -4.839, "PBEsol": -5.905, "RPBE": -4.706}, {"member": "Ru", "r²SCAN+rVV10": -6.329, "PBEsol": -7.33, "RPBE": -5.891}, {"member": "W", "r²SCAN+rVV10": -6.481, "PBEsol": -7.311, "RPBE": -6.069}], "agreement": {"margin": 0.02, "all methods": {"on_each_member's_sign": {"agree": 4, "disagree": 0}, "on_each_pair's_order": {"agree": 5, "disagree": 0, "too_close_to_tell": 1}}, "PBEsol against r²SCAN+rVV10": {"on_each_member's_sign": {"agree": 4, "disagree": 0}, "on_each_pair's_order": {"agree": 5, "disagree": 0, "too_close_to_tell": 1}, "mean_difference": -0.724, "mean_absolute_difference_as_percent_of_the_mean_size": 13.5, "mean_absolute_difference_in_changes_between_members_as_percent_of_their_mean_size": 36.1}, "RPBE against r²SCAN+rVV10": {"on_each_member's_sign": {"agree": 4, "disagree": 0}, "on_each_pair's_order": {"agree": 6, "disagree": 0}, "mean_difference": 0.461, "mean_absolute_difference_as_percent_of_the_mean_size": 8.6, "mean_absolute_difference_in_changes_between_members_as_percent_of_their_mean_size": 23.6}}}]}